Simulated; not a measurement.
{"material": "amorphous Si₆₀H₃₀C₁₀ at 1.992 g/cm³", "nominal_atomic_percent": {"C": 10.0, "H": 30.0, "Si": 60.0}, "how_its_cells_were_made": "Learned potentials (NEPs) cooled 6 melts of about 127 atoms (starting temperature 2600 to 2900 K) at 5.8 to 25 K/ps, at the stated density. Of several coolings of each, the amorphous one of lowest energy was annealed by the learned potential PET-MAD. The amorphous ones were 6 from NEP89. VASP, in r²SCAN+rVV10 without spin, then relaxed each glass's atoms at 0 K. Springs hindered gas molecules from forming while it was hot. The density is an input. So fast a quench leaves far more dangling bonds than a real film has, and the composition may really crystallise or unmix.", "caution": "Some of these results are doubtful; see the notes after them.", "remarks": ["Some of these results are doubtful; see the notes after them."], "cells": 6, "density": {"method": "It's an input.", "g_per_cm3": 1.99}, "pressure": {"method": "The static pressure at that density, in r²SCAN+rVV10 by our DFT code.", "known_error": "It was within 1.5 GPa of VASP's in 19 films. It depends on the quench, and isn't a prediction of a deposited film's stress.", "gpa": 0.0}, "thermal_conductivity": {"method": "Calculated by the harmonic theory of Allen and Feldman, in r²SCAN+rVV10 without spin, by our plane-wave PAW DFT code. That relaxed each cell's atoms again at its volume, to 0.003 eV/Å, and found its force constants by perturbation theory, at 500 eV and the k-point (¼, ¼, ¼). They were interpolated to 4×4×4 wavevectors. The long-ranged forces of the Born charges are left out in every cell, where the filled and empty levels at that k-point, which may be a defect's, lie within 0.5 eV, and the levels there are smeared by 0.05 eV. A mode's diffusivity sums its couplings to the others by the heat flux, and we gave that sum's delta function a Gaussian's standard deviation of 1 to 1.1 meV, which is four spacings of the lower half of the modes. The modes have Bose–Einstein statistics, and the structure is frozen at every temperature. Anharmonicity, the long free paths of sound waves, any electrons' heat and a film's interfaces are left out.", "known_error": "It failed its check, and can read far too low. For 17 films of silicon nitride, silicon and carbon at room temperature, it gave a median 0.7 of the measured value, and 0.4 to 1.0 for eight in ten. It told them apart no better than one constant does. Hydrogenated silicon came out at a third of the measured value, and a bulk diamond-like carbon at under a tenth. Three carbon films read 0.8 to 1.5 at room temperature, and 0.4 to 0.9 at 100 K.", "numerical_tests": "In tests on ten networks' cells, more k-points moved the value at 300 K by 1% or less, and the Born charges' forces by up to 3%. Twice the atoms raised silicon's by 11%. VASP's force constants, with our own sum, agreed within about 1% in one cell.", "cautions": ["Some of these results are doubtful; see the notes after them."], "at_300_k_w_per_m_k": 0.548, "its_standard_error_over_the_cells": 0.01, "by_cell_at_300_k_w_per_m_k": {"1": 0.511, "2": 0.551, "3": 0.572, "4": 0.522, "5": 0.547, "6": 0.582}, "thermal_diffusivity_at_300_k_mm2_per_s": 0.322, "by_temperature_w_per_m_k": {"100 K": 0.342, "150 K": 0.44, "200 K": 0.495, "250 K": 0.527, "300 K": 0.548, "400 K": 0.57, "500 K": 0.582, "600 K": 0.588}, "notes_on_the_results": {"cautions": ["In cells 2, 3 and 6, halving or doubling the Gaussian changes the value at 100 K by 10 to 12%."]}}, "minimum_thermal_conductivity": {"method": "Cahill and Pohl's formula, for comparison, with the speeds of sound from Voigt's averages of VASP's r²SCAN+rVV10 elastic constants. For those a learned potential proposed how the ions follow a strain.", "known_error": "For 17 films, the value at 300 K was a median 0.75 of the measured one, and 0.55 to 1.5 for eight in ten. It told them apart no better than one constant does.", "longitudinal_and_transverse_speeds_km_per_s": [6.81, 3.94], "at_300_k_w_per_m_k": 1.1, "at_high_temperature_w_per_m_k": 1.3}, "thermodynamics": {"method": "Our harmonic sums over the same r²SCAN+rVV10 modes of our DFT code, at constant volume.", "known_error": "They weren't checked against measurements. They leave out anharmonicity, expansion, the glass transition and the configurational entropy.", "heat_capacity_j_per_g_k": {"100 K": 0.349, "150 K": 0.533, "200 K": 0.673, "250 K": 0.777, "300 K": 0.854, "400 K": 0.961, "500 K": 1.03, "600 K": 1.08}, "vibrational_entropy_at_300_k_j_per_k_and_mole_of_atoms": 16.0, "zero_point_energy_mev_per_atom": 128.0}, "vibrations": {"method": "Our sums over the same harmonic r²SCAN+rVV10 modes and Allen–Feldman diffusivities of our DFT code, with the cells pooled. A participation ratio is 1 where all atoms share a mode's energy equally.", "known_error": "They weren't checked against measurements. In four cells of various glasses, VASP's wavenumbers agreed within about 5 cm⁻¹ (root mean square). So small a cell describes the lowest band poorly, and overstates a localised mode's participation ratio.", "columns": ["per cent of the modes", "their mean diffusivity in mm²/s", "per cent of the conductivity at 300 K", "their mean participation ratio at Γ"], "by_wavenumber_per_cm": {"0 to 200": [25.2, 0.544, 65.8, 0.4], "200 to 400": [23.0, 0.286, 27.6, 0.32], "400 to 600": [22.3, 0.084, 6.4, 0.18], "600 to 800": [7.2, 0.012, 0.2, 0.04], "800 to 1000": [2.7, 0.004, 0.0, 0.04], "1000 to 1200": [2.1, 0.002, 0.0, 0.03], "1200 to 1400": [3.7, 0.003, 0.0, 0.05], "1400 to 1600": [3.7, 0.004, 0.0, 0.04], "1600 to 1800": [0.1, 0.0, 0.0, 0.01], "2000 to 2200": [2.4, 0.001, 0.0, 0.01], "2200 to 2400": [0.5, 0.0, 0.0, 0.01], "2800 to 3000": [1.1, 0.001, 0.0, 0.02], "3000 to 3200": [6.0, 0.001, 0.0, 0.02]}}, "notes_on_the_results": {"caution": ["Some or all of this glass's cells have partly unmixed, into domains about as wide as a cell. So the values can depend on the cell's size, and needn't be a uniform glass's."], "remarks": ["The cells together hold free molecules, which a real film might lose: 1 C2H6, 1 C3H8, 12 CH4."]}, "run_times": ["r²SCAN+rVV10 relaxation, perturbation theory and Allen–Feldman sums in our DFT code, 6 runs (126 to 127 atoms): 1,713 to 2,909 s each on 16 vCPUs (AMD EPYC)."]}